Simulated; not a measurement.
{"formula": "PuFe2Si2", "space_group": "C2/m", "property": "plasma frequency and Fermi velocity", "method": {"name": "r²SCAN", "program": "The DFT code and BoltzTraP2 26.3.1", "known_error": "In our tests on 28 metals, its plasma frequencies missed the measured ones by 13% in the median and were mostly too high, most of all in the magnets Fe and FeSn, at 1.7 and 2.6 times the measured."}, "notes": ["BoltzTraP2 interpolated the bands from 976 irreducible k-points. The sums over the Fermi surface are at 300 K, without spin–orbit coupling. The plasma frequency is Drude's, unscreened. All electrons are taken to have one mean free path λ, which isn't calculated. Correlations that make electrons heavier are left out.", "In reality an actinide's 5f bands are much changed by spin–orbit coupling and by correlation, which are left out, so these figures are only a rough guide wherever those bands reach the Fermi level.", "These are the figures of the magnetic order that is given, and can change much with that order.", "The remaining notes are on the crystal's structure and ground state.", "A partly filled 5f shell has several states in r²SCAN, and a calculation can end in one that is up to 0.1 eV per atom above the lowest, with another gap and another ranking of the magnetic orders. In our tests, r²SCAN's volumes for metals with moments on plutonium ran from 6% too small to 10% too large. An order of the 5f electrons can distort a crystal far more here than it really does: in our tests it strained a cubic one by 3.5%.", "The ground state's moments on plutonium are the spins alone, without the orbital moments that spin–orbit coupling brings. The real moments on plutonium, and their order, may be quite different, and in many such metals they vanish.", "DFT can miss strong correlation in the 5f bands of plutonium, so the real states at the Fermi level may be quite different.", "r²SCAN can give a metal moments that are too large, or that the real one lacks, and can choose the wrong order."], "structure": {"cell": {"a": 5.66, "b": 5.587, "c": 5.659, "beta": 118.21}, "sites": [["Pu", "2a", 0, 0, 0], ["Fe", "4h", 0, 0.232, 0.5], ["Si", "4i", 0.388, 0, 0.7552]], "relaxed_in": "r²SCAN", "starting_structure": "a calculated one from the Materials Project"}, "values": {"plasma_frequency_eV": 2.28, "rms_fermi_velocity_1e5_m_per_s": 1.92, "resistivity_times_mean_free_path_1e-16_ohm_m2": 19.9, "lowest_plasma_frequency_eV": 2.0, "highest_plasma_frequency_eV": 2.55, "resistivity_times_mean_free_path_along_best_axis_1e-16_ohm_m2": 16.6, "resistivity_times_mean_free_path_along_worst_axis_1e-16_ohm_m2": 24.1}, "ground_state": {"method": "r²SCAN", "program": "dft", "energy_above_hull_meV_per_atom": 0, "magnetic_order": "antiferromagnetic"}, "notes_on_the_results": {"notes": ["The plasma frequency is 2.55 eV at 9° from a, 2.25 along b and 2.00 at 9° from the normal to the ab plane, with a root mean square of 2.28. On their own k-mesh, these sums have 0.85 states per eV and atom at the Fermi level.", "The resistivity times λ is 16.6 × 10⁻¹⁶ Ω m² at 11° from the normal to the bc plane, 20.4 along b and 24.1 at 11° from c, with a harmonic mean of 19.9.", "The remaining notes are on the crystal's structure and ground state.", "The crystal's relaxation began in space group I4/mmm with 5 atoms in the primitive cell, and didn't keep that symmetry."]}, "run_times": {"this_property": ["r²SCAN single point with band energies, 6 runs (10 atoms, 576 k-points, spin-polarised): from 84 s (bands at 136 k-points) to 2.2 min (bands at 320 k-points) on 16 vCPUs (AMD EPYC), summing to 11 min.", "BoltzTraP2, band interpolation and Boltzmann transport, 3 runs (10 atoms, 14 bands): from 6 s (136 irreducible k-points) to 11 s (976 irreducible k-points) on 4 vCPUs (AMD EPYC), summing to 23 s.", "Together these used 2.9 vCPU-hours."]}}